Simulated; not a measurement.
{"formula": "Ba3GeO", "space_group": "I4/mcm", "property": "electronic permittivity and Born charges", "method": {"name": "HSE06 perturbation theory, with the ions held, on the structure from r²SCAN+rVV10", "program": "dft", "known_error": "In our tests of HSE06 on 19 crystals without moments, the electronic permittivity was typically 2% from the measured one, and at worst 35% too low."}, "notes": ["The indices and the reflectance, at normal incidence, hold well below the gap and above the vibrations, and the polarisability is by Clausius and Mossotti's relation. A single permittivity is a mean over directions, and the single index and the reflectance follow from the mean electronic permittivity. The principal indices are listed lowest first, and the birefringence is their spread.", "Tensors have x along a and y in the plane of a and b, and a Born tensor is that of the atom at its site's listed position, with a row for each direction of the field. An element's sites are numbered in the structure's order."], "caution": "Some of these results are doubtful; see the notes after them.", "structure": {"cell": {"a": 7.524, "c": 10.747}, "sites": [["Ba", "4a", 0, 0, 0.25], ["Ba", "8h", 0.1987, 0.6987, 0], ["Ge", "4b", 0, 0.5, 0.25], ["O", "4c", 0, 0, 0]], "relaxed_in": "r²SCAN+rVV10", "starting_structure": "a calculated one from the Open Quantum Materials Database"}, "values": {"electronic_permittivity": 16.1, "refractive_index": 4.02, "principal_refractive_indices": [3.838, 3.838, 4.354], "birefringence": 0.517, "reflectance_below_the_gap": 0.362, "electronic_polarisability_Å3_per_formula_unit": 30.3, "electronic_permittivity_tensor": [[14.7, 0, 0], [0, 14.7, 0], [0, 0, 19.0]], "born_charges_e": [{"site": "Ba1", "mean": 2.72, "tensor": [[2.87, 0, 0], [0, 2.87, 0], [0, 0, 2.41]]}, {"site": "Ba2", "mean": 2.5, "tensor": [[2.18, -0.1, 0], [-0.1, 2.18, 0], [0, 0, 3.14]]}, {"site": "Ge", "mean": -4.67, "tensor": [[-4.19, 0, 0], [0, -4.19, 0], [0, 0, -5.64]]}, {"site": "O", "mean": -3.05, "tensor": [[-3.05, -0.32, 0], [0.32, -3.05, 0], [0, 0, -3.05]]}]}, "ground_state": {"method": "r²SCAN+rVV10", "program": "dft", "energy_above_hull_meV_per_atom": 9, "magnetic_order": "none"}, "notes_on_the_results": {"notes": ["Where the gap without exact exchange is narrow or closed, as it is here, HSE06's electronic permittivity can be far off.", "The structure's stability wasn't tested in HSE06. In r²SCAN+rVV10 a vibration at Γ is imaginary, at 26i cm⁻¹.", "The remaining notes are on the crystal's structure and ground state.", "The crystal lies 9 meV per atom above another structure of this formula, one from the Materials Project in space group Pnma.", "In r²SCAN+rVV10, a gap as narrow as this crystal's is often half the real one, or less."]}, "run_times": {"this_property": ["HSE06 single point (10 atoms, 3×3×3 k-mesh): 16 s on 16 vCPUs (AMD EPYC).", "HSE06 DFPT permittivity and Born charges with their ground state (10 atoms, 3×3×3 k-mesh, 10×10×10 non-uniform k-mesh for the field's response in a reduced basis, 3×3×3 k-mesh for the exact exchange in that response): 15 min on 32 vCPUs (AMD EPYC).", "Together these used 8.1 vCPU-hours."]}}